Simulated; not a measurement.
{"formula": "Ca2CoRhSn4", "space_group": "Amm2", "property": "surface energy and work function", "of": {"face": "(1 0 0)", "terminations": ["half a plane of Sn, with Sn at 0.70 Å and CaCo at 2.17 Å beneath it as cut", "half a plane of Sn, with CaRh at 1.54 Å beneath it as cut"]}, "method": {"name": "r²SCAN on a slab", "program": "dft", "known_error": "In our r²SCAN tests on four faces of Fe and Ni, work functions were 0.25 to 1.0 eV too low, and Fe's mean surface energy matched measurement; other magnets' are untested."}, "notes": ["The slab was started in the crystal's magnetic order, and no other was tried at the face.", "The surface stress is rough: in our test on one face of a metal, it went from 0.8 to 1.9 N/m with the mesh and the thickness.", "The moments are sizes, for each element's outermost atoms, however deep those lie. Each is within a sphere whose radius is about 0.4 of its atom's shortest bond, so a change in that bond at the face changes the value by that alone.", "The cut leaves half of one plane on each side, and a face that ends in a whole plane can have very different values.", "The cut breaks 19.1 Ca–Sn (3.19 to 3.52 Å), 8.5 Rh–Sn (2.73 Å), 8.5 Sn–Sn (3.08 to 3.33 Å) and 2.1 Co–Sn (2.65 Å) bonds per nm², for the two new faces together.", "The slab's two sides differ, so its energy and stress are their means, and any pair of numbers is in the order of the terminations.", "The slab is bare and stoichiometric. A learned potential (PET-OMat) chose its cut and starting positions, from which r²SCAN relaxed it, with its middle held. A reconstruction may have been missed, and no other thickness was tried.", "The values leave out spin–orbit coupling.", "The remaining notes are on the crystal's structure and ground state.", "r²SCAN puts the magnetic metals Cr, Fe and Co too low in energy beside many of their compounds, so one that has been made can seem unstable, most of all where that element is among its competing phases."], "caution": "The crystal's structure or ground state is in some doubt; see the notes after the results.", "values": {"mean_surface_energy_J_per_m2": 0.98, "work_function_eV": [4.43, 3.88], "mean_tensile_surface_stress_averaged_over_directions_N_per_m": 0.6, "outer_atoms_move_out_from_slab_middle_A": [{"Sn": 0.24}, {"Sn": -0.13}], "moment_within_spheres_of_topmost_atoms_μB": [{"Co": 1.57}, {"Co": 1.05}], "their_moment_within_spheres_in_the_crystal_μB": [{"Co": 0.78}, {"Co": 0.78}]}, "structure": {"cell": {"a": 7.41, "b": 4.28, "c": 10.987}, "sites": [["Ca", "2a", 0, 0, 0], ["Ca", "2b", 0.5, 0, 0.1269], ["Co", "2a", 0, 0, 0.2747], ["Rh", "2b", 0.5, 0, 0.851], ["Sn", "4c", 0.1973, 0, 0.7101], ["Sn", "4c", 0.2923, 0, 0.4142]], "relaxed_in": "r²SCAN", "starting_structure": "a calculated one from the Open Quantum Materials Database", "slab": {"atoms": 32, "thickness_A": 14.8, "surface_cell": {"a": 5.9, "b": 8.45, "gamma": 70.7}}}, "ground_state": {"method": "r²SCAN", "program": "dft", "energy_above_hull_meV_per_atom": 55, "magnetic_order": "antiferromagnetic"}, "notes_on_the_results": {"notes": ["Another cut of this face gives 0.86 J/m², as the mean of its two sides.", "The remaining notes are on the crystal's structure and ground state.", "Only some starts reach its moments, and DFT often gives such a metal moments that the real one lacks, so this one's may not be real."]}, "run_times": {"this_property": ["The learned potential PET-OMat, first guess at the structure, which DFT may not use (16 atoms): 7 s on 4 vCPUs (AMD EPYC).", "The learned potential PET-OMat, screening and relaxations of candidate slabs, 3 runs (at most 96 atoms): from 39 s (1 face) to 3.9 min (14 faces) on 16 vCPUs, summing to 5.7 min.", "r²SCAN relaxation in a fixed cell, 4 runs (spin-polarised, cell with vacuum): from 88 s (32 atoms, 25 k-points, 5 steps) to 23 min (80 atoms, 10 k-points, 8 steps) on 16 vCPUs, summing to 34 min.", "r²SCAN single point, 7 runs (spin-polarised): from 95 s (16 atoms, 672 k-points) to 15 min (80 atoms, 24 k-points, cell with vacuum) on 16 vCPUs, summing to 35 min.", "Together these used 20 vCPU-hours.", "These runs were for 4 cuts of its faces together."]}}